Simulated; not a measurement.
{"formula": "TlSbS2", "space_group": "P-1", "property": "band gap", "method": {"name": "HSE06, without phonons or spin–orbit coupling, but for the values that name the coupling", "program": "dft", "known_error": "In our tests on 150 semiconductors to which it gave 1 to 4 eV, HSE06 missed the measured gap by 0.3 eV on average, and was up to about 1 eV too narrow in ionic ones."}, "notes": ["HSE06's band edges were sought on its k-mesh, at points where the ground state's bands lie at or near their edges, and where its own levels pointed to a narrower gap. So a place that symmetry doesn't fix is usually taken from those bands, and is only rough.", "The change that spin–orbit coupling makes to the gap is from HSE06 made self-consistent with it.", "In our tests on 16 gaps under 4 eV, HSE06 with the coupling was 0.2 eV narrower than measured on average, and it can be 1 eV narrower in an ionic crystal.", "Coordinates of k are in the reciprocal axes of the conventional cell."], "values": {"band_gap_eV": 1.87, "gap_type": "indirect, but nearly direct", "valence_top_at": "near k = (−0.43, 0.15, 0.15)", "conduction_bottom_at": "near k = (−0.46, 0.06, 0.21)", "least_direct_gap_eV": 1.88, "least_direct_gap_at": "near k = (−0.44, 0.13, 0.18)", "band_gap_with_spin_orbit_eV": 1.82, "gap_type_with_spin_orbit": "direct, or nearly so", "least_direct_gap_with_spin_orbit_eV": 1.82}, "measured": ["The measured optical gap is 1.85 eV, at an unstated temperature, by optical absorption, on a film, taken here to be of the form with space group P-1 (Estrella et al., 2002).", "A measured optical gap includes the effect of vibrations, which usually narrow it, by as much as 1 eV in the widest gaps. The exciton's binding lowers it too, and only some calculations include that. It can lie above a calculated one where the gap is indirect or forbidden, or where it is read from a Tauc plot, which depends on the kind of transition that is assumed.", "Measured: band gap 1.56 eV (300 K, indirect, reflectivity).", "Measured: band gap 1.67 eV (direct).", "Measured: smallest direct gap 1.69 eV (300 K, reflectivity)."], "structure": {"cell": {"a": 6.148, "b": 6.319, "c": 11.78, "alpha": 101.37, "beta": 97.6, "gamma": 104.03}, "sites": [["Tl", "2i", 0.0606, 0.3087, 0.1613], ["Tl", "2i", 0.3987, 0.7169, 0.5841], ["Sb", "2i", 0.095, 0.2168, 0.6556], ["Sb", "2i", 0.468, 0.7854, 0.0939], ["S", "2i", 0.0877, 0.1824, 0.4058], ["S", "2i", 0.1271, 0.2134, 0.8803], ["S", "2i", 0.4863, 0.8125, 0.8613], ["S", "2i", 0.499, 0.7795, 0.3251]], "relaxed_in": "r²SCAN+rVV10", "starting_structure": "a measured one from the Crystallography Open Database"}, "ground_state": {"method": "r²SCAN+rVV10", "program": "dft", "energy_above_hull_meV_per_atom": 0, "band_gap_eV": 1.5, "band_gap_with_spin_orbit_eV": 1.45, "magnetic_order": "none"}, "notes_on_the_results": {"notes": ["At their nearest, the two edges' k-points lie 0.10 Å⁻¹ apart."]}, "run_times": {"this_property": ["HSE06 single point with band energies (16 atoms, 50 k-points, bands at 11 k-points): 78 s on 32 vCPUs (Intel Xeon).", "HSE06 single point with band energies (16 atoms, 12 k-points, bands at 3 k-points): 21 s on 16 vCPUs (AMD EPYC).", "HSE06+SOC single point with band energies (16 atoms, 12 k-points, bands at 3 k-points): 1.8 min on 32 vCPUs (AMD EPYC).", "Together these used 1.7 vCPU-hours."]}}